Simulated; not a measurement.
{"formula": "Ni2PdPt6", "space_group": "C2/m", "property": "relaxed structure and formation energy", "method": {"name": "r²SCAN", "program": "our DFT code", "known_error": "On magnetic metals in our tests, it missed measured formation enthalpies by 0.08 eV per atom and volumes by 2% on average. Its competing phases and elements may have used any of our builds. Put on one zero, their energies agreed within 0.13 meV per atom in nine of ten, but about one magnetic run in fifty ended in another state."}, "notes": ["A learned potential took the relaxation's first steps, and DFT finished it. No distortion of lower symmetry was looked for, except any that an order of spins or orbitals brings, so the crystal may be unstable against one.", "The values with spin–orbit coupling rest on a further run, with no atom moved and the spins started along c. All the others leave it out. In our tests on six compounds, our DFT code and VASP differed by 0.01 eV per atom on average in the coupling's effect on the formation energy.", "The hull is built from a list of measured and predicted phases of these elements, in the same method. Most of those were relaxed by a learned potential and then loosely by DFT, which in a few left the potential's cell as it was.", "In our tests the cohesive energies of 22 transition metals missed by 0.4 eV per atom on average, and a compound carries its elements' errors in proportion.", "The states at the Fermi level are averaged over about 0.1 eV.", "A label such as Pt1 counts that element's sites, in the structure's order.", "The formation energy is relative to ferromagnetic fcc Ni, fcc Pd (ferromagnetic in r²SCAN, unlike the real metal; the moments lower that metal by about 10 meV per Pd atom) and fcc Pt.", "Our list of phases has no other structure of this formula, so none was compared.", "r²SCAN can give a metal moments that are too large, or that the real one lacks, and can choose the wrong order."], "structure": {"cell": {"a": 14.162, "b": 2.747, "c": 8.197, "beta": 125.06}, "sites": [["Ni", "4i", 0.3352, 0, 0.6669], ["Pd", "2a", 0, 0, 0], ["Pt", "4i", 0.0053, 0, 0.3348], ["Pt", "4i", 0.3234, 0, 0.3407], ["Pt", "4i", 0.3347, 0, 0.9983]], "relaxed_in": "r²SCAN", "before_relaxation": {"source": "a calculated one from the Alexandria database", "space_group": "C2/m", "cell": {"a": 14.189, "b": 2.788, "c": 8.227, "beta": 125.06}, "sites": [["Ni", "4i", 0.3317, 0, 0.6621], ["Pd", "2a", 0, 0, 0], ["Pt", "4i", 0.0049, 0, 0.3344], ["Pt", "4i", 0.3257, 0, 0.3392], ["Pt", "4i", 0.3344, 0, 0.9983]]}}, "values": {"formation_energy_eV_per_atom": -0.095, "energy_above_hull_meV_per_atom": 5, "cohesive_energy_eV_per_atom": 5.37, "band_gap_eV": 0.0, "states_at_fermi_level_per_eV_per_atom": 0.77, "unenhanced_sommerfeld_coefficient_mJ_per_K2_per_mol_of_atoms": 1.81, "density_g_per_cm3": 17.74, "volume_Å3_per_atom": 14.5, "magnetic_order": "antiferromagnetic", "kind_of_order_is_decided_in_this_method": true, "net_moment_μB_per_formula_unit": 0.0, "formation_energy_with_spin_orbit_eV_per_atom": -0.084, "band_gap_with_spin_orbit_eV": 0.0, "states_at_fermi_level_with_spin_orbit_per_eV_per_atom": 0.79, "dimensions_of_bonding": 3, "is_polar": false, "nearest_neighbours_Å": {"Ni–Pt": 2.58, "Pd–Pt": 2.7}, "neighbours": {"Ni": "6 Pt at 2.58 to 2.72 Å, 2 Pd at 2.73 Å and 4 Ni (2 at 2.75 and 2 at 2.76 Å) [cuboctahedron]", "Pd": "6 Pt (2 at 2.70 and 4 at 2.71 Å), 4 Ni at 2.73 Å and 2 Pd at 2.75 Å [cuboctahedron]", "Pt1": "2 Ni at 2.65 Å, 1 Pd at 2.70 Å and 9 Pt at 2.73 to 2.94 Å [cuboctahedron]", "Pt2": "3 Ni (1 at 2.58 and 2 at 2.60 Å) and 9 Pt at 2.73 to 2.94 Å [cuboctahedron]", "Pt3": "2 Pd at 2.71 Å, 1 Ni at 2.72 Å and 9 Pt at 2.73 to 2.90 Å [cuboctahedron]"}, "lowest_mixture_of_other_formulas": [{"formula": "Ni2Pt7", "space_group": "P-31m", "share_of_atoms": 0.556, "formation_energy_eV_per_atom": -0.093, "structure_is_from": "Alexandria"}, {"formula": "NiPdPt2", "space_group": "P4/mmm", "share_of_atoms": 0.395, "formation_energy_eV_per_atom": -0.12, "structure_is_from": "Alexandria"}, {"formula": "PdPt3", "space_group": "Cmmm", "share_of_atoms": 0.049, "formation_energy_eV_per_atom": -0.03, "structure_is_from": "Alexandria"}], "energy_above_that_mixture_meV_per_atom": 5}, "run_times": {"relaxation_and_ground_state": ["The learned potential PET-OMat, first guess at the structure, which DFT may not use (9 atoms): 11 s on 4 vCPUs (AMD EPYC).", "Our DFT code, r²SCAN single point, 2 runs (9 atoms): 18 s (375 k-points, light settings) and 20 s (81 k-points, spin-polarised) on 4 vCPUs (AMD EPYC).", "Our DFT code, r²SCAN single point, 18 runs (spin-polarised): from 12 s (9 atoms, 400 k-points, light settings) to 45 s (18 atoms, 200 k-points, light settings) on 16 vCPUs (AMD EPYC), summing to 7.8 min.", "Our DFT code, r²SCAN relaxation, 4 runs (spin-polarised): from 28 s (9 atoms, 375 k-points, 5 steps) to 49 s (18 atoms, 225 k-points, 4 steps) on 16 vCPUs (AMD EPYC), summing to 2.5 min.", "Our DFT code, r²SCAN single point with band energies (18 atoms, 324 k-points, bands at 214 k-points, spin-polarised): 83 s on 16 vCPUs (AMD EPYC).", "Our DFT code, r²SCAN single point with density of states (18 atoms, 90 k-points, 720-point k-mesh for the density of states, spin-polarised): 45 s on 16 vCPUs (AMD EPYC).", "Our DFT code, r²SCAN+SOC single point with density of states (18 atoms, 90 k-points, 720-point k-mesh for the density of states): 3.5 min on 16 vCPUs (AMD EPYC).", "Together these used 4.3 vCPU-hours."]}}